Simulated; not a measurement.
{"formula": "Zr3SnO", "space_group": "Cmcm", "property": "relaxed structure and formation energy", "method": {"name": "r²SCAN", "program": "dft", "known_error": "On compounds other than oxides and halides in our tests, it missed measured formation enthalpies by 0.06 eV per atom and volumes by 1.6% on average. Its competing phases and elements may have used one too. Put on one zero, their energies agreed within 0.13 meV per atom in nine of ten, but about one magnetic run in fifty ended in another state."}, "notes": ["A learned potential took the relaxation's first steps, and DFT finished it. No distortion of lower symmetry was looked for, except any that an order of spins or orbitals brings, so the crystal may be unstable against one.", "The values with spin–orbit coupling rest on a further run, with no atom moved. All the others leave it out.", "The hull is built from a list of measured and predicted phases of these elements, in the same method. Most of those were relaxed by a learned potential and then loosely by DFT, which in a few left the potential's cell as it was.", "In our tests the cohesive energies of 22 transition metals missed by 0.4 eV per atom on average, and a compound carries its elements' errors in proportion.", "The states at the Fermi level are averaged over about 0.1 eV.", "A label such as Zr1 counts that element's sites, in the structure's order.", "The formation energy is relative to ω-Zr (lower in r²SCAN than its usual form), grey Sn and O₂ molecules.", "Our list of phases has no other structure of this formula, so none was compared."], "values": {"formation_energy_eV_per_atom": -1.412, "energy_above_hull_meV_per_atom": 98, "cohesive_energy_eV_per_atom": 6.05, "band_gap_eV": 0.0, "states_at_fermi_level_per_eV_per_atom": 0.56, "unenhanced_sommerfeld_coefficient_mJ_per_K2_per_mol_of_atoms": 1.32, "density_g_per_cm3": 7.45, "volume_Å3_per_atom": 18.22, "magnetic_order": "none", "formation_energy_with_spin_orbit_eV_per_atom": -1.413, "band_gap_with_spin_orbit_eV": 0.0, "states_at_fermi_level_with_spin_orbit_per_eV_per_atom": 0.56, "dimensions_of_bonding": 3, "is_polar": false, "nearest_neighbours_Å": {"Zr–O": 2.3, "Zr–Sn": 2.93}, "neighbours": {"Zr1": "2 O at 2.30 Å (155° apart), 3 Sn (2 at 2.94 and 1 at 3.37 Å) and 10 Zr (4 at 3.24, 4 at 3.32 and 2 at 3.55 Å)", "Zr2": "2 O at 2.34 Å (99° apart), 3 Sn (2 at 2.93 and 1 at 2.96 Å) and 10 Zr at 3.06 to 3.72 Å", "Sn": "9 Zr (8 at 2.93 to 2.96 and 1 at 3.37 Å)", "O": "6 Zr (2 at 2.30 and 4 at 2.34 Å) [OZr₆ octahedron, angles 81 to 99°]"}, "shortest_distances_of_other_pairs_Å": {"Sn–Sn": 3.55}, "lowest_mixture_of_other_formulas": [{"formula": "Zr5Sn3", "space_group": "P6_3/mcm", "share_of_atoms": 0.533, "formation_energy_eV_per_atom": -0.633, "structure_is_from": "the Materials Project"}, {"formula": "ZrO", "space_group": "P-62m", "share_of_atoms": 0.267, "formation_energy_eV_per_atom": -2.905, "structure_is_by_analogy": true}, {"formula": "Zr2O", "space_group": "P-31m", "share_of_atoms": 0.2, "formation_energy_eV_per_atom": -1.985, "structure_is_from": "OQMD"}], "energy_above_that_mixture_meV_per_atom": 98}, "structure": {"cell": {"a": 3.552, "b": 11.428, "c": 8.974}, "sites": [["Zr", "4c", 0, 0.0434, 0.25], ["Zr", "8f", 0, 0.3706, 0.0428], ["Sn", "4c", 0, 0.7483, 0.25], ["O", "4a", 0, 0, 0]], "relaxed_in": "r²SCAN", "before_relaxation": {"source": "a calculated one from the Alexandria database", "space_group": "Cmcm", "cell": {"a": 3.503, "b": 11.651, "c": 9.08}, "sites": [["Zr", "4c", 0, 0.0393, 0.25], ["Zr", "8f", 0, 0.3707, 0.042], ["Sn", "4c", 0, 0.7455, 0.25], ["O", "4a", 0, 0, 0]]}}, "notes_on_the_results": {"notes": ["No lower state came from starting with parallel or opposed spins."]}, "run_times": {"relaxation_and_ground_state": ["The learned potential PET-MAD, first guess at the structure, which DFT may not use (10 atoms): 12 s on 4 vCPUs (AMD EPYC).", "r²SCAN single point, 12 runs: from 11 s (10 atoms, 81 k-points, spin-polarised) to 31 s (20 atoms, 80 k-points, spin-polarised, light settings) on 4 vCPUs, summing to 4.2 min.", "r²SCAN relaxation (10 atoms, 192 k-points, 7 steps): 24 s on 4 vCPUs (Intel Xeon 6975P-C).", "r²SCAN relaxation (10 atoms, 576 k-points, 5 steps): 18 s on 16 vCPUs (AMD EPYC).", "r²SCAN single point with band energies (10 atoms, 288 k-points, bands at 242 k-points): 37 s on 4 vCPUs (Intel Xeon 6975P-C).", "r²SCAN single point with density of states (10 atoms, 108 k-points, 864-point k-mesh for the density of states): 32 s on 4 vCPUs (Intel Xeon Platinum 8488C).", "r²SCAN+SOC single point with density of states (10 atoms, 108 k-points, 864-point k-mesh for the density of states): 3 s on one H100 GPU.", "Together these used 29 vCPU-minutes and 3 s of an H100."]}}